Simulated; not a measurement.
{"defect": "C in place of Si", "place": "4.8 Å into the amorphous SiO₂ from interface 2, 4H-SiC(11-20) under SiO₂", "stack": "SiO₂ on 4H-SiC(11-20)", "series": ["C on the Si site of amorphous SiO₂ in a stack of SiO₂ on 4H-SiC(11-20), by its depth at interface 2, 4H-SiC(11-20) under SiO₂"], "model": "The clean cell has 247 atoms and is 10.7 × 10.1 Å in the plane. It repeats 15 Å of 4H-SiC and 11 Å of amorphous SiO₂, with no vacuum. In the plane the 4H-SiC has r²SCAN's lattice constant (a = 3.078 Å). The film is one small, fully bonded network of about 2.2 g/cm³, which stands in for the glass. Interface 1 has seven Si–O, four C–Si and three C–O bonds to the film. Interface 2 has seven Si–O, five C–Si and two C–O bonds to the film. The cell is one of 48 networks that were annealed by switching bonds under a model of springs, with four H atoms on chosen sorts of site. The learned potential PET-MAD relaxed the lowest, and r²SCAN chose among eight for a low energy, a clean gap, a small field in the channel and a usual density. The cell was aged until 47 anneals and pushes with PET-MAD proposed nothing that r²SCAN put 0.01 eV lower. r²SCAN then relaxed its atoms and its period. A real interface has many local structures, and this is only one.", "method": "Plane-wave PAW DFT in our DFT code, with waves that fade out about a cutoff of 510 eV and end at 561, the one k-point (¼, ¼, ¼) and 0.01 eV of Gaussian smearing. The meta-GGA r²SCAN and the screened hybrid HSE06 each relaxed all the atoms, at a fixed lattice. The learned potential PET-MAD, which knows no charge, relaxed 48 starts near this site and proposed 13 forms. Rough neutral single points, and then the relaxed states' orbitals, suggested which charges could be stable with the Fermi level between about -1.6 and 4.7 eV on HSE06's scale below. No charge past ±4 was tried, nor past ±2 in a cell that differs from the clean one only by an O atom or an added H. r²SCAN relaxed the likeliest forms, and some that were built by rule, with the charge +2, +1, 0 or −1. In each charge that it held, it also relaxed any new form among the lowest two that another learned potential found from those forms and 32 or more distortions. That search had two rounds, whose starts and forms are counted together, repeats included. The second had more and other distortions, and handed up to twice as many forms to r²SCAN. HSE06 relaxed the lowest of them and further starts, with the charge 0 or −1. Each charge's lowest state was then solved again, in every functional, with a free spin and a search for lower electronic states. A charge counts only if it stays at the defect. Its periodic images are removed by this study's own solution of Komsa and Pasquarello's model, with a Gaussian charge and a fitted dipole between layers of calculated permittivity, lined up at the far atoms. As a check, HSE06 relaxed each state again in a cell of twice the area, without that search. A layer's band edges are calculated apart, in the same functional on a k-mesh, and lined up by the potential at its inner atoms. They are the bulk material's, and lack a thin layer's confinement, though a monolayer's are those of the lone sheet. A crystal's have r²SCAN's shift from spin–orbit coupling, which nothing else has, and a glass's lie in the tails of its bands. No energy has vibrations or temperature.", "known_errors": "Against 10 measured levels of dangling bonds at Si and SiC under SiO₂, HSE06 was 0.58 eV off on average (28% of the gap). That failed our check, as it did no better between like cases than predicting no change. On Si its +1/0 levels were on average 0.31 eV too low (28%), and its 0/−1 levels 0.13 eV too high (12%). On SiC those of a C adatom over a second-layer C, which may not be the measured centre, were 2.01 eV too high (62%). On the hollow site, which was tried afterwards, its +1/0 level was 0.43 eV too low (13%), and its 0/−1 level 0.92 eV too high (28%). Against 46 measured levels of main-group defects in bulk crystals, placed in the middle of such stacks' channels, HSE06 gave a value for 43, and was 0.13 eV off on average (7% of the gap). That missed our marks, but beat predicting no change between like cases. Against 24 measured levels of transition metals placed likewise, HSE06 was 0.18 eV off on average (13% of the gap). That passed our check. Against 9 measured levels in insulators, which are less surely assigned, HSE06 gave a value for 7, and was 0.54 eV off on average (8% of the insulator's calculated gap), mostly too low. That missed our marks, but beat predicting no change between like cases. Against 36 measured valence offsets at insulators, HSE06 was 0.73 eV off on average (36% of their size), mostly too low. That missed our marks, but beat predicting no change between like cases. HSE06's isotropic hyperfine couplings were a median of 22% from 9 measured ones. That missed our marks, but beat predicting no change between like cases. A 4×4 k-mesh moved r²SCAN's formation energies of seven defects by up to 0.03 eV (about 1%) in a stack on Si that is 12 Å wide, and a Si vacancy's by 0.18 eV (about 5%) in one of 11 Å. The search for forms had one round unless the method says two, and it can miss a lower one, above all in a glass. After one round, a harder search put some charge over 0.1 eV lower in r²SCAN in 18 of 70 random defects, by 0.55 eV on average (19% of those formation energies) and up to 1.3. After two, a third round did so in 8 of 50 others, by 0.47 eV on average (23% of those formation energies) and up to 1.0. A state with fewer than two unpaired electrons had our DFT code's light search for lower electronic states, and its standard one lowered none of 180 such states. In 139 defects, VASP's r²SCAN levels on the same structures differed by 0.02 eV on average (0.8% of the first layer's HSE06 gap).", "notes": ["None of the other charges that were tried gave HSE06 a deep level in that range. This cell can't show a shallow level.", "The defect may have further levels in its own layer's wider gap, since a charge whose orbital lies in the bands of 4H-SiC can't be kept on it here."], "conventions": "Edges, levels and orbitals count from each functional's own valence edge of 4H-SiC, where that layer comes nearest to the defect. A formation energy has the Fermi level there, and exchanges atoms with graphite and Si. A solid element has its r²SCAN structure, a dense k-mesh, and no spin unless it's Cr, Mn, Fe, Co or Ni. Atoms keep their numbers in the clean stack. The near atoms' places count from the defect's centre, with z across the layers. Each is at its periodic image nearest that, so a bond may cross the cell's edge. An IAO charge is an atom's charge in our DFT code's intrinsic atomic orbitals.", "the_site_in_the_clean_stack_in_HSE06": {"atoms": [{"atom": "Si171", "bonds_angstrom": ["O 1.607", "O 1.611", "O 1.614", "O 1.626"], "bond_angles_degrees": [105.2, 108.1, 109.1, 109.2, 111.6, 113.5], "iao_charge": 1.84}]}, "band_edges_eV": {"HSE06": {"4H-SiC": {"valence": 0.0, "conduction": 3.13}, "amorphous SiO₂": {"valence": -2.21, "conduction": 5.26}}, "HISS": {"4H-SiC": {"valence": 0.0, "conduction": 3.67}, "amorphous SiO₂": {"valence": -2.53, "conduction": 6.01}}, "TASK": {"4H-SiC": {"valence": 0.0, "conduction": 2.96}, "amorphous SiO₂": {"valence": -2.03, "conduction": 6.47}}, "r²SCAN": {"4H-SiC": {"valence": 0.0, "conduction": 2.6}, "amorphous SiO₂": {"valence": -1.8, "conduction": 4.57}}, "G₀W₀ from HSE06, in the bulk crystal, on HSE06's scale, with no like correction to the defect's levels": {"known_error": "G₀W₀'s edges aren't shown to be better than the hybrids'. It has no vertex terms or vibrations, its gap of Si is 1.41 eV, or 26% over the 1.12 measured at room temperature, and a start from r²SCAN made seven crystals' gaps 6 to 15% narrower.", "4H-SiC": {"valence": -0.68, "conduction": 3.01}}}, "lowest held charges as the Fermi level rises through the gap of 4H-SiC": {"HSE06": ["0"], "HISS": ["0"], "TASK": ["0"], "r²SCAN": ["0"]}, "charge_states": [{"charge": "0", "formation_energy_eV": {"HSE06": 6.12, "HISS": 6.52, "r²SCAN": 6.44}, "in_HSE06": {"net_spin_moment_mu_B": 0, "atoms": [{"atom": "C248", "bonds_angstrom": {"O212": 1.371, "O231": 1.376, "O196": 1.382, "O229": 1.401}, "bond_angles_degrees": [106.5, 107.6, 108.9, 109.9, 111.1, 112.8], "iao_charge": 0.8}], "new_bonds_angstrom": {"O196–C248": 1.38, "O212–C248": 1.37, "O229–C248": 1.4, "O231–C248": 1.38}, "largest_move_of_a_host_atom_angstrom": {"within 5 Å": 0.47, "beyond": 0.23}, "included_correction_for_periodic_images_eV": 0.0, "near_atoms_angstrom": {"C248": [0.0, 0.0, 0.0], "O212": [-1.29, 0.15, -0.44], "O231": [0.65, -0.76, -0.95], "O196": [0.57, 1.25, 0.17], "O229": [0.03, -0.65, 1.24], "Si184": [-2.11, -0.9, -1.39], "Si186": [-0.14, 0.11, 2.69], "Si177": [2.19, -1.29, -0.99], "Si169": [1.34, 2.47, -0.58], "O227": [2.73, -1.18, 0.5], "O220": [-1.85, -2.39, -0.91], "O193": [-1.64, 0.69, 2.65], "O192": [1.24, 0.96, 2.94], "O210": [-1.73, -0.9, -2.96], "O194": [2.61, 1.99, -1.43], "O223": [0.33, 3.25, -1.58], "O233": [3.0, -0.47, -2.11]}}, "change of HSE06's formation energy in a cell of twice the area, eV": 0.03, "higher_forms_without_the_electronic_search": {"r²SCAN": [{"eV_higher": 1.27, "net_spin_moment_mu_B": 0, "new_bonds_angstrom": {"Si186–O196": 1.88, "O212–C248": 1.29, "O229–C248": 1.27, "O231–C248": 1.29}}]}}], "to_add_to_HSE06's_formation_energies_eV": {"with C from 4H-SiC that is in equilibrium with the element Si": 0.55, "with Si from amorphous SiO₂ that is in equilibrium with the element O": -8.58}, "charges_tried_and_not_held": {"HSE06": {"−1": "an electron lay in the stack's own empty states, wholly or in part"}, "r²SCAN": {"+2": "a hole lay in the stack's own filled states, wholly or in part", "+1": "a hole lay in the stack's own filled states, wholly or in part", "−1": "an electron lay in the stack's own empty states, wholly or in part"}}, "agreement_of_the_functionals": {"formation_energies_of_one_sign": "1 of 1"}, "run_times": ["r²SCAN relaxation in our DFT code, 9 runs (247 atoms): 31 to 405 s each on 16 vCPUs (AMD EPYC, Intel Xeon).", "search of the defect's forms with the learned potential PET-MAD, 2 runs (247 atoms): 330 to 481 s each on 16 vCPUs (AMD EPYC, Intel Xeon).", "r²SCAN single point with a search for lower states in our DFT code, 2 runs (247 atoms): 78 to 90 s each on 16 vCPUs (AMD EPYC).", "r²SCAN rough single points on the proposed forms in our DFT code, 4 runs (247 atoms): 36 to 87 s each on 16 vCPUs (AMD EPYC, Intel Xeon).", "relaxations with a learned potential, and not DFT, 2 runs (247 atoms): 6 to 16 s each on one shared H100.", "HSE06 relaxation in our DFT code, 3 runs (247 atoms): 183 to 782 s each on 16 vCPUs (AMD EPYC, Intel Xeon, Intel Xeon Platinum 8488C).", "HSE06 single point with a search for lower states in our DFT code (247 atoms): 29 s on one H200.", "HSE06 single point with a search for lower states in our DFT code (247 atoms): 997 s on 16 vCPUs (Intel Xeon 6975P-C).", "HISS single point with a search for lower states in our DFT code (247 atoms): 700 s on 16 vCPUs (AMD EPYC).", "HISS single point with a search for lower states in our DFT code (247 atoms): 47 s on one H200.", "TASK single point with a search for lower states in our DFT code, 2 runs (247 atoms): 69 to 150 s each on 16 vCPUs (AMD EPYC, Intel Xeon 6975P-C).", "HSE06 relaxation in our DFT code, 2 runs (494 atoms): 749 to 837 s each on 32 vCPUs (AMD EPYC)."]}